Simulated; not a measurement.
{"formula": "SrZnBi2", "space_group": "I4/mmm", "property": "surface energy and work function", "of": {"face": "(1 0 3)", "terminations": ["Bi, with Zn at 0.89 Å beneath it as cut", "Bi, with Bi at 0.09 Å and Zn at 0.97 Å beneath it as cut"]}, "method": {"name": "r²SCAN+rVV10 on a slab", "program": "dft", "known_error": "In our r²SCAN tests, work functions were 0.2 eV too low on average and up to 0.7 (37 faces of 16 crystals), and five elements' mean surface energies within 21% of measurement; compounds' are untested."}, "notes": ["The surface stress is rough: in our test on one face of a metal, it went from 0.8 to 1.9 N/m with the mesh and the thickness.", "The cut parts a slightly buckled plane of atoms, and a face that ends in the whole plane can have very different values.", "The slab's two sides differ, so its energy and stress are their means, and any pair of numbers is in the order of the terminations.", "The slab is bare and stoichiometric. A learned potential (PET-OMat) chose its cut and starting positions, from which r²SCAN+rVV10 relaxed it, with its middle held. A reconstruction may have been missed, and no other thickness was tried.", "The values leave out spin–orbit coupling."], "values": {"mean_surface_energy_J_per_m2": 0.66, "work_function_eV": [3.54, 4.14], "mean_tensile_surface_stress_averaged_over_directions_N_per_m": 0.5, "outer_atoms_move_out_from_slab_middle_A": [{"Bi": 0.05}, {"Bi": 0.02}]}, "structure": {"cell": {"a": 4.539, "c": 22.73}, "sites": [["Sr", "4e", 0, 0, 0.1188], ["Zn", "4d", 0, 0.5, 0.25], ["Bi", "4c", 0, 0.5, 0], ["Bi", "4e", 0, 0, 0.3258]], "relaxed_in": "r²SCAN+rVV10", "starting_structure": "a calculated one from the Materials Project", "slab": {"atoms": 24, "thickness_A": 11.7, "surface_cell": {"a": 4.54, "b": 13.44, "gamma": 99.7}}}, "ground_state": {"method": "r²SCAN+rVV10", "program": "dft", "energy_above_hull_meV_per_atom": 18, "magnetic_order": "none"}, "notes_on_the_results": {"notes": ["The cut breaks 13.3 Sr–Bi (3.45 to 3.53 Å), 3.3 Bi–Bi (3.21 Å), 3.3 Sr–Zn (3.75 Å), 3.3 Zn–Bi (2.85 Å) and 3.3 Zn–Zn (3.21 Å) bonds per nm², for the two new faces together.", "Another cut of this face gives 0.59 J/m², as the mean of its two sides.", "Another cut of this face gives 0.59 J/m².", "The remaining notes are on the crystal's structure and ground state.", "Spin–orbit coupling takes the ground state's density of states at the Fermi level from 0.16 to 0.19 per eV per atom."]}, "run_times": {"this_property": ["The learned potential PET-OMat, first guess at the structure, which DFT may not use (8 atoms): 8 s on 4 vCPUs (Intel Xeon).", "The learned potential PET-OMat, screening and relaxations of candidate slabs, 4 runs (at most 112 atoms): from 32 s (1 face) to 5.8 min (13 faces) on 16 vCPUs, summing to 8.9 min.", "r²SCAN+rVV10 relaxation in a fixed cell, 8 runs (cell with vacuum): from 16 s (16 atoms, 64 k-points, 5 steps) to 2.8 min (48 atoms, 16 k-points, 7 steps) on 16 vCPUs (AMD EPYC), summing to 13 min.", "r²SCAN+rVV10 single point, 15 runs: from 18 s (16 atoms, 144 k-points, cell with vacuum) to 2.0 min (48 atoms, 36 k-points, cell with vacuum) on 16 vCPUs (AMD EPYC), summing to 16 min.", "Together these used 10 vCPU-hours.", "These runs were for 8 cuts of its faces together."]}}